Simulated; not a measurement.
{"series": "On α-AlF₃(01-12) with one added AlF₃ unit, a reagent hands one I to one Al atom, and leaves with one of the surface's halogen atoms", "what_changes": "the reagent", "about": "These values are gathered from the members' own records, and the series may have further members that aren't given here. A pair of members is compared in the methods that have both. The methods disagree on it if two put it in opposite orders, each by more than any stated margin, and it's otherwise too close to tell if one is within that margin. Signs are counted likewise. A percentage is null where the mean size is within the margin. Agreement between methods doesn't show that they're right.", "quantities": [{"quantity": "the barrier from the lowest earlier minimum on the surface to the saddle, in eV", "methods_and_checks": ["A model of a step in thermal atomic layer etching. Materials and reagents are varied systematically, so this pair needn't be a known or workable etch. A star marks what is bound to the surface. Each gas is the one written molecule, though some would condense or form dimers, as those of Al and Ga do strongly. Plane-wave PAW DFT on slabs in the DFT code, with no zero-point terms. A learned potential proposed the structures, r²SCAN+rVV10 converged them, and any other method is a single point on those. This sort missed our check against the temperatures at which chlorosilanes begin to exchange Cl for F on fluoride powders, which tests only an order. Over 14 cases, the path's highest point over the free reagent in r²SCAN+rVV10 put 16 of 22 like pairs (73%) in the measured order, where the mark was 75% and chance gives 50%. No other reagent or sort of surface was tested. Si(CH₃)₄, which doesn't react, lay above SiCl₄ on 5 of the 5 fluorides that have both values, where the mark was 5 of 6. No single step's measured barrier was found. RPBE has no dispersion term, so can put a state that dispersion binds, as it does a large adsorbed molecule, far too high. The methods' agreement is therefore also counted without it. A search with twice the effort and another seed led DFT to a highest saddle or a product over 0.1 eV lower in 8 of 28 repeated cases (by up to 1.19 eV), and to another sort of outcome in 3. On bare oxides alone, it found a lower one in 4 of 7. "], "members": [{"member": "HI", "note": "F* + HI → I* + HF. H goes to a terminal F of the same Al atom. Its own record lists a doubt. It counts from the gas bound at another site.", "r²SCAN+rVV10": 1.55, "HSE06-D3(BJ)": 1.53, "rev-vdW-DF2": 1.45, "RPBE": 1.12, "ωB97M-V": 1.66}, {"member": "SiI(CH₃)₃", "note": "F* + SiI(CH₃)₃ → I* + SiF(CH₃)₃. Si goes to a bridging F of the same Al atom. No path was converged up to one of its minima, so a higher saddle may lie there. Its own record lists a doubt. It counts from the gas bound at another site.", "r²SCAN+rVV10": 1.6, "HSE06-D3(BJ)": 1.65, "rev-vdW-DF2": 1.46, "RPBE": 1.71, "ωB97M-V": 1.57}], "agreement": {"margin": 0.03, "all methods but RPBE": {"on_each_member's_sign": {"agree": 2, "disagree": 0}, "on_each_pair's_order": {"agree": 0, "disagree": 1}}, "all methods": {"on_each_member's_sign": {"agree": 2, "disagree": 0}, "on_each_pair's_order": {"agree": 0, "disagree": 1}}, "HSE06-D3(BJ) against r²SCAN+rVV10": {"on_each_member's_sign": {"agree": 2, "disagree": 0}, "on_each_pair's_order": {"agree": 1, "disagree": 0}, "mean_difference": 0.015, "mean_absolute_difference_as_percent_of_the_mean_size": 2.2, "mean_absolute_difference_in_changes_between_members_as_percent_of_their_mean_size": 140.0}, "rev-vdW-DF2 against r²SCAN+rVV10": {"on_each_member's_sign": {"agree": 2, "disagree": 0}, "on_each_pair's_order": {"agree": 0, "disagree": 0, "too_close_to_tell": 1}, "mean_difference": -0.12, "mean_absolute_difference_as_percent_of_the_mean_size": 7.6, "mean_absolute_difference_in_changes_between_members_as_percent_of_their_mean_size": 80.0}, "ωB97M-V against r²SCAN+rVV10": {"on_each_member's_sign": {"agree": 2, "disagree": 0}, "on_each_pair's_order": {"agree": 0, "disagree": 1}, "mean_difference": 0.04, "mean_absolute_difference_as_percent_of_the_mean_size": 4.4, "mean_absolute_difference_in_changes_between_members_as_percent_of_their_mean_size": 280.0}, "RPBE against r²SCAN+rVV10": {"on_each_member's_sign": {"agree": 2, "disagree": 0}, "on_each_pair's_order": {"agree": 1, "disagree": 0}, "mean_difference": -0.16, "mean_absolute_difference_as_percent_of_the_mean_size": 17.1, "mean_absolute_difference_in_changes_between_members_as_percent_of_their_mean_size": 1080.0}}}, {"quantity": "the largest rise on the whole way from the reactants to the products, any desorption included, in eV", "methods_and_checks": ["A model of a step in thermal atomic layer etching. Materials and reagents are varied systematically, so this pair needn't be a known or workable etch. A star marks what is bound to the surface. Each gas is the one written molecule, though some would condense or form dimers, as those of Al and Ga do strongly. Plane-wave PAW DFT on slabs in the DFT code, with no zero-point terms. A learned potential proposed the structures, r²SCAN+rVV10 converged them, and any other method is a single point on those. This sort missed our check against the temperatures at which chlorosilanes begin to exchange Cl for F on fluoride powders, which tests only an order. Over 14 cases, the path's highest point over the free reagent in r²SCAN+rVV10 put 16 of 22 like pairs (73%) in the measured order, where the mark was 75% and chance gives 50%. No other reagent or sort of surface was tested. Si(CH₃)₄, which doesn't react, lay above SiCl₄ on 5 of the 5 fluorides that have both values, where the mark was 5 of 6. No single step's measured barrier was found. RPBE has no dispersion term, so can put a state that dispersion binds, as it does a large adsorbed molecule, far too high. The methods' agreement is therefore also counted without it. A search with twice the effort and another seed led DFT to a highest saddle or a product over 0.1 eV lower in 8 of 28 repeated cases (by up to 1.19 eV), and to another sort of outcome in 3. On bare oxides alone, it found a lower one in 4 of 7. "], "members": [{"member": "HI", "note": "F* + HI → I* + HF. H goes to a terminal F of the same Al atom. Its own record lists a doubt. It counts from the gas bound at another site.", "r²SCAN+rVV10": 1.55, "HSE06-D3(BJ)": 1.53, "rev-vdW-DF2": 1.45, "RPBE": 1.12, "ωB97M-V": 1.66}, {"member": "SiI(CH₃)₃", "note": "F* + SiI(CH₃)₃ → I* + SiF(CH₃)₃. Si goes to a bridging F of the same Al atom. No path was converged up to one of its minima, so a higher saddle may lie there. Its own record lists a doubt. It counts from the gas bound at another site.", "r²SCAN+rVV10": 1.6, "HSE06-D3(BJ)": 1.65, "rev-vdW-DF2": 1.46, "RPBE": 1.74, "ωB97M-V": 1.57}], "agreement": {"margin": 0.03, "all methods but RPBE": {"on_each_member's_sign": {"agree": 2, "disagree": 0}, "on_each_pair's_order": {"agree": 0, "disagree": 1}}, "all methods": {"on_each_member's_sign": {"agree": 2, "disagree": 0}, "on_each_pair's_order": {"agree": 0, "disagree": 1}}, "HSE06-D3(BJ) against r²SCAN+rVV10": {"on_each_member's_sign": {"agree": 2, "disagree": 0}, "on_each_pair's_order": {"agree": 1, "disagree": 0}, "mean_difference": 0.015, "mean_absolute_difference_as_percent_of_the_mean_size": 2.2, "mean_absolute_difference_in_changes_between_members_as_percent_of_their_mean_size": 140.0}, "rev-vdW-DF2 against r²SCAN+rVV10": {"on_each_member's_sign": {"agree": 2, "disagree": 0}, "on_each_pair's_order": {"agree": 0, "disagree": 0, "too_close_to_tell": 1}, "mean_difference": -0.12, "mean_absolute_difference_as_percent_of_the_mean_size": 7.6, "mean_absolute_difference_in_changes_between_members_as_percent_of_their_mean_size": 80.0}, "ωB97M-V against r²SCAN+rVV10": {"on_each_member's_sign": {"agree": 2, "disagree": 0}, "on_each_pair's_order": {"agree": 0, "disagree": 1}, "mean_difference": 0.04, "mean_absolute_difference_as_percent_of_the_mean_size": 4.4, "mean_absolute_difference_in_changes_between_members_as_percent_of_their_mean_size": 280.0}, "RPBE against r²SCAN+rVV10": {"on_each_member's_sign": {"agree": 2, "disagree": 0}, "on_each_pair's_order": {"agree": 1, "disagree": 0}, "mean_difference": -0.145, "mean_absolute_difference_as_percent_of_the_mean_size": 18.1, "mean_absolute_difference_in_changes_between_members_as_percent_of_their_mean_size": 1140.0}}}, {"quantity": "the saddle's energy from the gas, in eV", "methods_and_checks": ["A model of a step in thermal atomic layer etching. Materials and reagents are varied systematically, so this pair needn't be a known or workable etch. A star marks what is bound to the surface. Each gas is the one written molecule, though some would condense or form dimers, as those of Al and Ga do strongly. Plane-wave PAW DFT on slabs in the DFT code, with no zero-point terms. A learned potential proposed the structures, r²SCAN+rVV10 converged them, and any other method is a single point on those. This sort missed our check against the temperatures at which chlorosilanes begin to exchange Cl for F on fluoride powders, which tests only an order. Over 14 cases, the path's highest point over the free reagent in r²SCAN+rVV10 put 16 of 22 like pairs (73%) in the measured order, where the mark was 75% and chance gives 50%. No other reagent or sort of surface was tested. Si(CH₃)₄, which doesn't react, lay above SiCl₄ on 5 of the 5 fluorides that have both values, where the mark was 5 of 6. No single step's measured barrier was found. RPBE has no dispersion term, so can put a state that dispersion binds, as it does a large adsorbed molecule, far too high. The methods' agreement is therefore also counted without it. A search with twice the effort and another seed led DFT to a highest saddle or a product over 0.1 eV lower in 8 of 28 repeated cases (by up to 1.19 eV), and to another sort of outcome in 3. On bare oxides alone, it found a lower one in 4 of 7. "], "members": [{"member": "HI", "note": "F* + HI → I* + HF. H goes to a terminal F of the same Al atom. Its own record lists a doubt.", "r²SCAN+rVV10": 0.71, "HSE06-D3(BJ)": 0.71, "rev-vdW-DF2": 0.75, "RPBE": 1.01, "ωB97M-V": 0.86}, {"member": "SiI(CH₃)₃", "note": "F* + SiI(CH₃)₃ → I* + SiF(CH₃)₃. Si goes to a bridging F of the same Al atom. No path was converged up to one of its minima, so a higher saddle may lie there. Its own record lists a doubt.", "r²SCAN+rVV10": 0.59, "HSE06-D3(BJ)": 0.59, "rev-vdW-DF2": 0.59, "RPBE": 1.74, "ωB97M-V": 0.56}], "agreement": {"margin": 0.03, "all methods but RPBE": {"on_each_member's_sign": {"agree": 2, "disagree": 0}, "on_each_pair's_order": {"agree": 1, "disagree": 0}}, "all methods": {"on_each_member's_sign": {"agree": 2, "disagree": 0}, "on_each_pair's_order": {"agree": 0, "disagree": 1}}, "HSE06-D3(BJ) against r²SCAN+rVV10": {"on_each_member's_sign": {"agree": 2, "disagree": 0}, "on_each_pair's_order": {"agree": 1, "disagree": 0}, "mean_difference": 0.0, "mean_absolute_difference_as_percent_of_the_mean_size": 0.0, "mean_absolute_difference_in_changes_between_members_as_percent_of_their_mean_size": 0.0}, "rev-vdW-DF2 against r²SCAN+rVV10": {"on_each_member's_sign": {"agree": 2, "disagree": 0}, "on_each_pair's_order": {"agree": 1, "disagree": 0}, "mean_difference": 0.02, "mean_absolute_difference_as_percent_of_the_mean_size": 3.1, "mean_absolute_difference_in_changes_between_members_as_percent_of_their_mean_size": 33.3}, "ωB97M-V against r²SCAN+rVV10": {"on_each_member's_sign": {"agree": 2, "disagree": 0}, "on_each_pair's_order": {"agree": 1, "disagree": 0}, "mean_difference": 0.06, "mean_absolute_difference_as_percent_of_the_mean_size": 13.8, "mean_absolute_difference_in_changes_between_members_as_percent_of_their_mean_size": 150.0}, "RPBE against r²SCAN+rVV10": {"on_each_member's_sign": {"agree": 2, "disagree": 0}, "on_each_pair's_order": {"agree": 0, "disagree": 1}, "mean_difference": 0.725, "mean_absolute_difference_as_percent_of_the_mean_size": 111.5, "mean_absolute_difference_in_changes_between_members_as_percent_of_their_mean_size": 708.3}}}, {"quantity": "the adsorption energy, in eV", "methods_and_checks": ["A model of a step in thermal atomic layer etching. Materials and reagents are varied systematically, so this pair needn't be a known or workable etch. A star marks what is bound to the surface. Each gas is the one written molecule, though some would condense or form dimers, as those of Al and Ga do strongly. Plane-wave PAW DFT on slabs in the DFT code, with no zero-point terms. A learned potential proposed the structures, r²SCAN+rVV10 converged them, and any other method is a single point on those. This sort missed our check against the temperatures at which chlorosilanes begin to exchange Cl for F on fluoride powders, which tests only an order. Over 14 cases, the path's highest point over the free reagent in r²SCAN+rVV10 put 16 of 22 like pairs (73%) in the measured order, where the mark was 75% and chance gives 50%. No other reagent or sort of surface was tested. Si(CH₃)₄, which doesn't react, lay above SiCl₄ on 5 of the 5 fluorides that have both values, where the mark was 5 of 6. No single step's measured barrier was found. RPBE has no dispersion term, so can put a state that dispersion binds, as it does a large adsorbed molecule, far too high. The methods' agreement is therefore also counted without it. A search with twice the effort and another seed led DFT to a highest saddle or a product over 0.1 eV lower in 8 of 28 repeated cases (by up to 1.19 eV), and to another sort of outcome in 3. On bare oxides alone, it found a lower one in 4 of 7. "], "members": [{"member": "HI", "note": "F* + HI → I* + HF. Its own record lists a doubt.", "r²SCAN+rVV10": -0.84, "HSE06-D3(BJ)": -0.82, "rev-vdW-DF2": -0.7, "RPBE": -0.11, "ωB97M-V": -0.8}, {"member": "SiI(CH₃)₃", "note": "F* + SiI(CH₃)₃ → I* + SiF(CH₃)₃. Its own record lists a doubt.", "r²SCAN+rVV10": -1.01, "HSE06-D3(BJ)": -1.05, "rev-vdW-DF2": -0.87, "RPBE": 0.03, "ωB97M-V": -1.01}], "agreement": {"margin": 0.03, "all methods but RPBE": {"on_each_member's_sign": {"agree": 2, "disagree": 0}, "on_each_pair's_order": {"agree": 1, "disagree": 0}}, "all methods": {"on_each_member's_sign": {"agree": 1, "disagree": 0, "too_close_to_tell": 1}, "on_each_pair's_order": {"agree": 0, "disagree": 1}}, "HSE06-D3(BJ) against r²SCAN+rVV10": {"on_each_member's_sign": {"agree": 2, "disagree": 0}, "on_each_pair's_order": {"agree": 1, "disagree": 0}, "mean_difference": -0.01, "mean_absolute_difference_as_percent_of_the_mean_size": 3.2, "mean_absolute_difference_in_changes_between_members_as_percent_of_their_mean_size": 35.3}, "rev-vdW-DF2 against r²SCAN+rVV10": {"on_each_member's_sign": {"agree": 2, "disagree": 0}, "on_each_pair's_order": {"agree": 1, "disagree": 0}, "mean_difference": 0.14, "mean_absolute_difference_as_percent_of_the_mean_size": 15.1, "mean_absolute_difference_in_changes_between_members_as_percent_of_their_mean_size": 0.0}, "ωB97M-V against r²SCAN+rVV10": {"on_each_member's_sign": {"agree": 2, "disagree": 0}, "on_each_pair's_order": {"agree": 1, "disagree": 0}, "mean_difference": 0.02, "mean_absolute_difference_as_percent_of_the_mean_size": 2.2, "mean_absolute_difference_in_changes_between_members_as_percent_of_their_mean_size": 23.5}, "RPBE against r²SCAN+rVV10": {"on_each_member's_sign": {"agree": 1, "disagree": 0, "too_close_to_tell": 1}, "on_each_pair's_order": {"agree": 0, "disagree": 1}, "mean_difference": 0.885, "mean_absolute_difference_as_percent_of_the_mean_size": 95.7, "mean_absolute_difference_in_changes_between_members_as_percent_of_their_mean_size": 182.4}}}, {"quantity": "the reaction energy, in eV", "methods_and_checks": ["A model of a step in thermal atomic layer etching. Materials and reagents are varied systematically, so this pair needn't be a known or workable etch. A star marks what is bound to the surface. Each gas is the one written molecule, though some would condense or form dimers, as those of Al and Ga do strongly. Plane-wave PAW DFT on slabs in the DFT code, with no zero-point terms. A learned potential proposed the structures, r²SCAN+rVV10 converged them, and any other method is a single point on those. This sort missed our check against the temperatures at which chlorosilanes begin to exchange Cl for F on fluoride powders, which tests only an order. Over 14 cases, the path's highest point over the free reagent in r²SCAN+rVV10 put 16 of 22 like pairs (73%) in the measured order, where the mark was 75% and chance gives 50%. No other reagent or sort of surface was tested. Si(CH₃)₄, which doesn't react, lay above SiCl₄ on 5 of the 5 fluorides that have both values, where the mark was 5 of 6. No single step's measured barrier was found. RPBE has no dispersion term, so can put a state that dispersion binds, as it does a large adsorbed molecule, far too high. The methods' agreement is therefore also counted without it. A search with twice the effort and another seed led DFT to a highest saddle or a product over 0.1 eV lower in 8 of 28 repeated cases (by up to 1.19 eV), and to another sort of outcome in 3. On bare oxides alone, it found a lower one in 4 of 7. "], "members": [{"member": "HI", "note": "F* + HI → I* + HF. Its own record lists a doubt.", "r²SCAN+rVV10": 0.5, "HSE06-D3(BJ)": 0.33, "rev-vdW-DF2": 0.5, "RPBE": 0.47, "ωB97M-V": 0.46}, {"member": "SiI(CH₃)₃", "note": "F* + SiI(CH₃)₃ → I* + SiF(CH₃)₃. The surface after is in the lowest form that was found with the ligand on that atom, and not the path's own. Its own record lists a doubt.", "r²SCAN+rVV10": -0.03, "rev-vdW-DF2": 0.0, "RPBE": 0.01, "HSE06-D3(BJ)": -0.04, "ωB97M-V": -0.06}], "agreement": {"margin": 0.03, "all methods but RPBE": {"on_each_member's_sign": {"agree": 1, "disagree": 0, "too_close_to_tell": 1}, "on_each_pair's_order": {"agree": 1, "disagree": 0}}, "all methods": {"on_each_member's_sign": {"agree": 1, "disagree": 0, "too_close_to_tell": 1}, "on_each_pair's_order": {"agree": 1, "disagree": 0}}, "HSE06-D3(BJ) against r²SCAN+rVV10": {"on_each_member's_sign": {"agree": 1, "disagree": 0, "too_close_to_tell": 1}, "on_each_pair's_order": {"agree": 1, "disagree": 0}, "mean_difference": -0.09, "mean_absolute_difference_as_percent_of_the_mean_size": 34.0, "mean_absolute_difference_in_changes_between_members_as_percent_of_their_mean_size": 30.2}, "rev-vdW-DF2 against r²SCAN+rVV10": {"on_each_member's_sign": {"agree": 1, "disagree": 0, "too_close_to_tell": 1}, "on_each_pair's_order": {"agree": 1, "disagree": 0}, "mean_difference": 0.015, "mean_absolute_difference_as_percent_of_the_mean_size": 5.7, "mean_absolute_difference_in_changes_between_members_as_percent_of_their_mean_size": 5.7}, "ωB97M-V against r²SCAN+rVV10": {"on_each_member's_sign": {"agree": 1, "disagree": 0, "too_close_to_tell": 1}, "on_each_pair's_order": {"agree": 1, "disagree": 0}, "mean_difference": -0.035, "mean_absolute_difference_as_percent_of_the_mean_size": 13.2, "mean_absolute_difference_in_changes_between_members_as_percent_of_their_mean_size": 1.9}, "RPBE against r²SCAN+rVV10": {"on_each_member's_sign": {"agree": 1, "disagree": 0, "too_close_to_tell": 1}, "on_each_pair's_order": {"agree": 1, "disagree": 0}, "mean_difference": 0.005, "mean_absolute_difference_as_percent_of_the_mean_size": 13.2, "mean_absolute_difference_in_changes_between_members_as_percent_of_their_mean_size": 13.2}}}]}